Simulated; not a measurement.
{"formula": "CaSc2Au4In", "space_group": "R-3m", "property": "relaxed structure and formation energy", "method": {"name": "r²SCAN", "program": "our DFT code", "known_error": "On alloys and other crystals with few anions or none in our tests, it missed measured formation enthalpies by 0.05 eV per atom and volumes by 1.5% on average. Its competing phases and elements may have used any of our builds. Put on one zero, their energies agreed within 0.13 meV per atom in nine of ten, but about one magnetic run in fifty ended in another state."}, "notes": ["A learned potential took the relaxation's first steps, and DFT finished it. No distortion of lower symmetry was looked for, except any that an order of spins or orbitals brings, so the crystal may be unstable against one.", "The values with spin–orbit coupling rest on a further run, with no atom moved. All the others leave it out. In our tests on six compounds, our DFT code and VASP differed by 0.01 eV per atom on average in the coupling's effect on the formation energy.", "The hull is built from a list of measured and predicted phases of these elements, in the same method. Most of those were relaxed by a learned potential and then loosely by DFT, which in a few left the potential's cell as it was.", "In our tests the cohesive energies of 22 transition metals missed by 0.4 eV per atom on average, and a compound carries its elements' errors in proportion.", "The states at the Fermi level are averaged over about 0.1 eV.", "A label such as Au1 counts that element's sites, in the structure's order.", "Our list of phases has no other structure of this formula, so none was compared."], "values": {"formation_energy_eV_per_atom": -0.731, "energy_above_hull_meV_per_atom": 106, "cohesive_energy_eV_per_atom": 4.01, "band_gap_eV": 0.0, "states_at_fermi_level_per_eV_per_atom": 0.36, "unenhanced_sommerfeld_coefficient_mJ_per_K2_per_mol_of_atoms": 0.84, "density_g_per_cm3": 10.6, "volume_Å3_per_atom": 20.22, "magnetic_order": "none", "formation_energy_with_spin_orbit_eV_per_atom": -0.747, "band_gap_with_spin_orbit_eV": 0.0, "states_at_fermi_level_with_spin_orbit_per_eV_per_atom": 0.31, "dimensions_of_bonding": 3, "is_polar": false, "nearest_neighbours_Å": {"Sc–Au": 2.88, "Au–In": 2.89, "Ca–Au": 3.01}, "neighbours": {"Ca": "8 Au at 3.01 Å and 6 Sc at 3.51 Å", "Sc": "8 Au at 2.88 to 3.40 Å, 3 In at 3.36 Å and 3 Ca at 3.51 Å", "Au1": "4 Sc (3 at 2.88 and 1 at 3.03 Å), 3 In at 2.96 Å, 1 Ca at 3.01 Å and 3 Au at 3.28 Å", "Au2": "1 In at 2.89 Å, 4 Sc (3 at 2.91 and 1 at 3.40 Å), 3 Ca at 3.01 Å and 3 Au at 3.28 Å", "In": "8 Au (2 at 2.89 and 6 at 2.96 Å) and 6 Sc at 3.36 Å"}, "lowest_mixture_of_other_formulas": [{"formula": "ScAu2", "space_group": "I4/mmm", "share_of_atoms": 0.375, "formation_energy_eV_per_atom": -0.874, "structure_is_from": "the Materials Project"}, {"formula": "Sc2Au2In", "space_group": "P4_2/mnm", "share_of_atoms": 0.312, "formation_energy_eV_per_atom": -0.825, "structure_is_from": "the Materials Project"}, {"formula": "Ca3Au3In", "space_group": "Pnma", "share_of_atoms": 0.219, "formation_energy_eV_per_atom": -0.821, "structure_is_from": "the Materials Project"}, {"formula": "CaAuIn", "space_group": "Pnma", "share_of_atoms": 0.094, "formation_energy_eV_per_atom": -0.765, "structure_is_from": "the Materials Project"}], "energy_above_that_mixture_meV_per_atom": 106}, "structure": {"cell": {"a": 4.768, "c": 24.65}, "sites": [["Ca", "3a", 0, 0, 0], ["Sc", "6c", 0, 0, 0.2452], ["Au", "6c", 0, 0, 0.122], ["Au", "6c", 0, 0, 0.3829], ["In", "3b", 0, 0, 0.5]], "relaxed_in": "r²SCAN", "before_relaxation": {"source": "a calculated one from the Alexandria database", "space_group": "R-3m", "cell": {"a": 4.841, "c": 24.312}, "sites": [["Ca", "3a", 0, 0, 0], ["Sc", "6c", 0, 0, 0.2457], ["Au", "6c", 0, 0, 0.1228], ["Au", "6c", 0, 0, 0.3773], ["In", "3b", 0, 0, 0.5]]}}, "notes_on_the_results": {"notes": ["The formation energy is relative to fcc Ca, hcp Sc (ferromagnetic in r²SCAN, unlike the real metal; the moments lower that metal by about 40 meV per Sc atom), fcc Au and tetragonal In.", "No lower state came from starting with parallel or opposed spins."]}, "run_times": {"relaxation_and_ground_state": ["The learned potential PET-MAD, first guess at the structure, which DFT may not use (8 atoms): 12 s on 4 vCPUs (Intel Xeon).", "Our DFT code, r²SCAN single point, 8 runs (8 atoms): from 7 s (64 k-points, spin-polarised) to 19 s (242 k-points, spin-polarised, light settings) on 4 vCPUs (AMD EPYC), summing to 83 s.", "Our DFT code, r²SCAN single point, 4 runs (16 atoms, spin-polarised, light settings): from 8 s (121 k-points) to 18 s (128 k-points) on 16 vCPUs (AMD EPYC), summing to 52 s.", "Our DFT code, r²SCAN relaxation (8 atoms, 256 k-points, 8 steps): 14 s on 4 vCPUs (AMD EPYC).", "Our DFT code, r²SCAN single point with band energies (8 atoms, 256 k-points, bands at 154 k-points): 7 s on 16 vCPUs (AMD EPYC).", "Our DFT code, r²SCAN single point with density of states (8 atoms, 108 k-points, 864-point k-mesh for the density of states): 14 s on 4 vCPUs (AMD EPYC).", "Our DFT code, r²SCAN+SOC single point with density of states (8 atoms, 108 k-points, 864-point k-mesh for the density of states): 19 s on 16 vCPUs (AMD EPYC).", "Together these used 29 vCPU-minutes."]}}